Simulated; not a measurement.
{"formula": "Ba3Sr3Sb2N2", "space_group": "P6_3/mmc", "property": "point defect", "of": {"defect": "Ba vacancy"}, "method": {"name": "r²SCAN+rVV10 supercell at one k-point, searched from several starting structures in PBEsol, corrected for its size, and set against HSE06's band edges", "program": "VASP 6.6.1, with our DFT code for the band edges and the permittivity, and pydefect 0.10.1 for the correction"}, "notes": ["Charges from +2 to −2 were calculated, in a supercell of 60 atoms whose images lie 12.6 Å apart. There, at one mean-value k-point, away from Γ, VASP relaxed 27 defect structures with PBEsol, and then, with r²SCAN+rVV10, the best at each charge that the defect held. A relaxation stops, often at its first step in the second functional, once it is predicted to gain under 4 meV more in the first or 8 meV in the second, and that gain is counted. One that runs out of steps may have up to 50 meV left. The size correction (after Kumagai and Oba) uses a static permittivity of 28 to 36 by axis.", "At a charge of 0 or above, the vacancy's holes can bond the anions around it in many ways. So further starting structures brought those anions together, or moved one towards the empty site. The most promising new structures, if any, were also relaxed in r²SCAN+rVV10, and count where it finds them clearly lower. A still lower one isn't ruled out.", "Only the nearest neighbours are listed, so longer bonds may be left out.", "The remaining notes are on the crystal's structure and ground state.", "Without spin–orbit coupling, a narrow gap in r²SCAN+rVV10 of a compound of Sb, Te, Hg or Tl can be too wide as well as too narrow."], "caution": "Some of these results are doubtful; see the notes after them.", "values": {"host_band_gap_eV": 1.34, "stable_charges": null, "transition_levels": [{"charges": "0/-2", "above_valence_band_eV": null, "below_conduction_band_eV": null}], "formation_energy_with_fermi_level_at_valence_band_top_eV": {"+1": 1.87, "0": null, "-2": 2.65}, "formation_energy_with_fermi_level_in_mid_gap_eV": 1.31, "growth_for_these_energies": {"favours_the_defect": "most", "chemical_potentials_from_elements_at_0_K_eV": {"Ba": -0.92}, "in_equilibrium_with": ["the phases into which the crystal would decompose, in its place", "N₂ gas at 1000 K and 1 bar", "solid Ba₃SbN from the Materials Project", "solid Ba₃Sb₂ from our own calculations"]}, "opposite_growth": {"chemical_potentials_from_elements_at_0_K_eV": {"Ba": 0.0}, "in_equilibrium_with": ["the phases into which the crystal would decompose, in its place", "elemental Ba"], "adds_to_formation_energy_eV": 0.92}}, "structure": {"cell": {"a": 7.428, "c": 12.553}, "sites": [["Ba", "6h", 0.8277, 0.6554, 0.25], ["Sr", "6g", 0.5, 0, 0], ["Sb", "2a", 0, 0, 0], ["Sb", "2c", "1/3", "2/3", 0.25], ["N", "4f", "1/3", "2/3", 0.6147]], "relaxed_in": "r²SCAN+rVV10", "starting_structure": "a calculated one from the Materials Project"}, "ground_state": {"method": "r²SCAN+rVV10", "program": "our DFT code", "energy_above_hull_meV_per_atom": 12, "magnetic_order": "none"}, "notes_on_the_results": {"notes": ["Aligned by the mean electrostatic potential, HSE06's valence-band top lies 0.32 eV below r²SCAN+rVV10's, and its conduction-band bottom 0.14 eV above r²SCAN+rVV10's, whose gap is 0.88 eV with the supercell's settings. These values leave out spin–orbit coupling, which narrows the ground state's gap by 0.06 eV. Unless it is said below, a deep level stays put while those edges move, so its depth changes by that edge's shift.", "The level (0/−2) isn't given: a further hole may well be held like the one before it, but this method can't show how deeply.", "At a charge of −2, its 2 nearest N (at first 2.68 Å away) move about 0.15 Å outwards. At a charge of +1, with one unpaired electron and 74% of the atoms' spin on two N, one N atom nearby moves 3.0 Å, and then has 1 N at 1.30 Å.", "These energies put the crystal 12 meV per atom above its competing phases of other formulas, which is within the functional's error, so it is taken as level with them, which narrows the chemical potentials' range or fixes them.", "These further numbers aren't settled. A state at a charge of +2 isn't counted, since this method can't put a further, loosely held hole on the same footing as the trapped first one. If it is counted, then by r²SCAN+rVV10's own states, at +2, +1, 0, −1 and −2, without the trapped one, (+2/+1) lies 0.16 eV above the valence-band top, (+1/−2) lies 0.26 eV above the valence-band top and the metastable (0/−1) lies 0.49 eV below the conduction-band bottom. The distortion that traps the hole costs 0.33 eV, so that its light would peak at 0.98 eV.", "Whether a charge more positive than 0 is stable isn't known, since that turns on an energy that this method can't give.", "These numbers aren't settled, and are only for information. The charges that came out stable are +1 and −2. With the Fermi level at the valence-band top, the formation energy came out at 2.61 eV or less at a charge of 0. A bound isn't a run's energy, but that of the next charge with a weakly bound carrier added. Counted from the valence-band top, the runs put the level (+1/−2) at 0.26 eV.", "With the Fermi level at the valence-band top, the formation energy is 2.62 eV at a charge of −1. By these runs that charge is never stable.", "N₂ is taken as no richer than at 1000 K and 1 bar, and all else is at 0 K. With the Fermi level less than 0.02 eV below the conduction-band bottom its energy is below zero, so it would form until it had pushed the Fermi level back."], "on_the_method": {"known_error": "This sort of defect wasn't checked systematically, but donors' levels deeper than 0.1 eV were 0.4 eV from measured ones on average, and anion vacancies' 0.6 eV; formation energies were 0.5 eV off for Schottky and Frenkel pairs, nearly all in halides, and a like calculation of neutral oxygen vacancies was 0.8 eV off."}}, "run_times": {"this_property": ["Our DFT code, r²SCAN single point, 2 runs (20 atoms): 14 s (18 k-points) and 14 s (75 k-points) on 4 vCPUs (Intel Xeon 6975P-C).", "Our DFT code, r²SCAN single point with band energies, 2 runs (20 atoms, 75 k-points): 14 s (bands at 3 k-points) and 87 s (bands at 48 k-points) on 4 vCPUs (Intel Xeon).", "Our DFT code, HSE06 single point with band energies (20 atoms, 48 k-points, bands at 2 k-points): 4.2 min on 32 vCPUs (Intel Xeon).", "Our DFT code, r²SCAN single point with band energies (20 atoms, 48 k-points, bands at 4 k-points): 29 s on 4 vCPUs (Intel Xeon).", "Our DFT code, r²SCAN DFPT Γ-point phonons, permittivity and Born charges with their ground state (20 atoms, 75 k-points, further k-points of its own for the field's response): 6.2 min on 16 vCPUs (Intel Xeon).", "pydefect, finite-size charge corrections, 27 runs: 2 to 4 s each on 4 vCPUs, summing to 76 s.", "Its runs, timed or not, include those on the perfect crystal, and any on an element, but not those behind its hull of competing phases."]}}